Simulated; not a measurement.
{"formula": "ZnSe", "space_group": "F-43m", "property": "relaxed structure and ground state", "method": {"name": "PBE0", "program": "dft", "in_general": "The crystal is relaxed with density functional theory in a plane-wave PAW code, using PBE0, a hybrid functional with a quarter of exact exchange, with spin. DFT starts from a learned potential's guess (PET-MAD or PET-OMat) where that lies near the starting structure, and from the starting structure too where the guess goes far. A few collinear magnetic orders are tried wherever a moment survives, and the relaxation keeps the starting symmetry unless such an order lowers it. All this is at 0 K, for perfectly ordered crystals, without zero-point energy, spin–orbit coupling, a Hubbard U or long-range dispersion forces. Here r²SCAN relaxes each crystal first and searches its magnetic orders. PBE0 then relaxes it again on a coarser k-mesh, and its energy is corrected to the usual mesh by the change that r²SCAN shows between the two. In HSE06, where we tested it, that leaves an error of about 2 meV per atom in an insulator, and up to 20 in a metal. Where both functionals give a crystal no moments and a gap of over 0.15 eV, and r²SCAN shows that the coarser mesh displaces its structure, that is corrected in the same way."}, "values": {"volume_Å3_per_atom": 23.11, "density_g_per_cm3": 5.19, "formation_energy_eV_per_atom": -0.884, "band_gap_eV": 2.97, "least_direct_gap_eV": 2.97, "magnetic_order": "none"}, "structure": {"cell": {"a": 5.697}, "sites": [["Zn", "4a", 0, 0, 0], ["Se", "4c", 0.25, 0.25, 0.25]], "relaxed_in": "PBE0", "starting_structure": "a measured one from the Crystallography Open Database", "before_relaxation": {"space_group": "F-43m", "cell": {"a": 5.668}, "sites": [["Zn", "4a", 0, 0, 0], ["Se", "4c", 0.25, 0.25, 0.25]]}}, "measured": ["Measured at an unlisted temperature: a = 5.668 Å (Wyckoff, Crystal Structures, volume 1, 1963; COD 9008857). The relaxed volume is 1.5% larger."], "notes_on_the_results": {"notes": ["Relaxed ZnSe: space group F-43m, 2 atoms in the primitive cell, 23.11 Å³ per atom, 5.19 g/cm³", "Neighbours: Zn has 4 Se at 2.47 Å [ZnSe₄ tetrahedron]. Se has 4 Zn at 2.47 Å.", "Formation energy: −0.884 eV per atom, from hcp Zn (space group P6_3/mmc) and trigonal Se (space group P3_121).", "Magnetism: no moments.", "r²SCAN had relaxed the crystal to 22.74 Å³ per atom.", "Band gap (PBE0): 2.97 eV, direct, at Γ. On this structure r²SCAN's gap is 1.80 eV, and direct."]}, "run_times": {"this_calculation": ["r²SCAN single point, 4 runs (2 atoms): from 1 s to 4 s (both of those: 9×9×9 k-mesh) on 4 vCPUs (Intel Xeon), summing to 10 s.", "r²SCAN relaxation (2 atoms, 6×6×6 k-mesh, 3 steps): 3 s on 4 vCPUs (Intel Xeon).", "PBE0 relaxation (2 atoms, 5×5×5 k-mesh, 4 steps): 15 s on 16 vCPUs (Intel Xeon).", "r²SCAN single point with band energies, 2 runs (2 atoms, 6×6×6 k-mesh): 1 s (bands at 2 k-points) and 2 s (bands at 51 k-points) on 4 vCPUs (Intel Xeon).", "PBE0 single point (2 atoms, 6×6×6 k-mesh): 4 s on 16 vCPUs (Intel Xeon).", "Together these used 6.1 vCPU-minutes."]}}